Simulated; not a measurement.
{"formula": "MgAl2O4", "space_group": "Fd-3m", "property": "a dopant's or impurity's charge states, levels and formation energy", "of": {"defect": "Bi on Mg's site"}, "series": ["Guests on Mg's site in MgAl2O4 (Fd-3m)", "Bi on Mg's site in different crystals"], "results": {"r²SCAN": {"method": {"name": "r²SCAN supercell at one k-point, searched from several starting structures in PBEsol, corrected for its size, and set against HSE06's band edges, with the energies of the states that are stable or nearly so from a larger supercell of 182 atoms", "program": "VASP 6.6.1 for the supercells and the alignment of the band edges, and our DFT code for the host's permittivities, gap in HSE06 and competing phases, with our own scripts for the search, the relaxations and the size correction", "known_error": "As it's run here, against 16 measured levels of s and p elements on a site (12 in Si or Ge), this method was 0.09 eV off on average, or 7% of the gap (34% at worst), where guessing mid-gap is 31% off. That passed our mark. It gave no value for 2 more. The tests of the method as it's run here weren't blind: the calculation, and our rules for which values count, were refined after results on those cases had been seen, though nothing was fitted to them. Formation energies were checked only for 8 interstitial 3d metals in Si, and were 0.43 eV (16%) from measured ones on average, and mostly too low.", "formation_energies": "They are VASP's, all lowered by 0.08 eV, which is our DFT code's difference from it on single points at a charge of +1, each with its own elements. That is because VASP's PAW files here are lighter. At a charge of +3 the shifted energy still lies about 0.24 eV above our DFT code's."}, "values": {"host_band_gap_in_HSE06_eV": 7.18, "stable_charges": [3, 2, 1, 0, -1], "transition_levels": [{"charges": "+3/+2", "above_valence_band_eV": 0.68, "below_conduction_band_eV": 6.5}, {"charges": "+2/+1", "above_valence_band_eV": 1.66, "below_conduction_band_eV": 5.53}, {"charges": "+1/0", "above_valence_band_eV": 5.89, "below_conduction_band_eV": 1.29}, {"charges": "0/-1", "above_valence_band_eV": 6.63, "below_conduction_band_eV": 0.55}], "formation_energy_with_fermi_level_at_valence_band_top_eV": {"+3": -3.24, "+2": -2.56, "+1": -0.91, "0": 4.98, "-1": 11.62}, "formation_energy_with_fermi_level_in_mid_gap_eV": 2.68, "growth_for_these_energies": {"favours_the_defect": "most", "chemical_potentials_from_elements_at_0_K_eV": {"Bi": 0.0, "Mg": -3.96}, "in_equilibrium_with": ["elemental Bi", "solid Bi₂Al₄O₉ from the Materials Project", "solid Al₂O₃ from the Materials Project"]}, "unpaired_electrons": {"+3": 0, "+2": 1, "+1": 0, "0": 1, "-1": 0}, "capture_of_a_carrier": {"charge_before": 2, "captures": "electron", "zero_phonon_line_eV": 5.53, "relaxation_energy_eV": 0.88, "mean_phonon_energy_meV": 91, "huang_rhys_factor": 9.7, "classical_barrier_to_nonradiative_capture_eV": 6.11, "emission_peak_if_radiative_eV": 4.64, "emission_width_at_300_K_eV": 0.69}}, "bader_charges": {"method": "Bader's partition of r²SCAN's density in our DFT code, on VASP's structures and spins, in units of e. They are usually much smaller than formal charges.", "by_the_cell's_charge": {"+3": {"guest": 2.48, "atom_that_it_replaces": 1.75, "nearest_neighbours": [{"element": "O", "count": 4, "mean_charge": -1.37, "in_the_perfect_crystal": -1.73}]}, "+2": {"guest": 2.18, "atom_that_it_replaces": 1.75, "nearest_neighbours": [{"element": "O", "count": 4, "mean_charge": -1.47, "in_the_perfect_crystal": -1.73}]}, "+1": {"guest": 1.97, "atom_that_it_replaces": 1.75, "nearest_neighbours": [{"element": "O", "count": 4, "mean_charge": -1.6, "in_the_perfect_crystal": -1.73}]}, "0": {"guest": 1.37, "atom_that_it_replaces": 1.75, "nearest_neighbours": [{"element": "O", "count": 4, "mean_charge": -1.64, "in_the_perfect_crystal": -1.73}]}, "−1": {"guest": 0.75, "atom_that_it_replaces": 1.75, "nearest_neighbours": [{"element": "O", "count": 3, "mean_charge": -1.65, "in_the_perfect_crystal": -1.73}]}}}, "second_code": {"method": "Our DFT code repeated the stable states in r²SCAN as single points on VASP's structures and spins, with its own PAW files and its own energies of the elements. It then searched each for a lower electronic state, with the spin free and the atoms held. The structures, the band edges, any change in a larger supercell and any hydrogen-like estimate are taken from the first calculation, so those aren't checked.", "levels_above_valence_band": {"(+3/+2)": {"VASP_eV": 0.68, "dft_eV": 0.84, "difference_as_percent_of_the_gap": 2.2}, "(+2/+1)": {"VASP_eV": 1.66, "dft_eV": 1.74, "difference_as_percent_of_the_gap": 1.2}, "(+1/0)": {"VASP_eV": 5.89, "dft_eV": 5.91, "difference_as_percent_of_the_gap": 0.2}, "(0/−1)": {"VASP_eV": 6.63, "dft_eV": 6.61, "difference_as_percent_of_the_gap": -0.3}}, "formation_energy_from_the_elements_in_mid_gap": {"VASP_eV": 6.72, "dft_eV": 6.64, "difference_as_percent": -1.1}, "search_by_charge": {"+3": "It found no state more than 0.05 eV lower.", "+2": "It found no state more than 0.05 eV lower.", "+1": "It found no state more than 0.05 eV lower.", "0": "It found no state more than 0.05 eV lower.", "−1": "It found no state more than 0.05 eV lower."}}, "g0w0": {"method": "Our DFT code ran G₀W₀ from r²SCAN, without spin–orbit coupling, on the host's own cell, with a k-mesh of 3×3×3, and on the defect's closed shells, with the supercell's 84 sites and one k-point. A closed shell's quasiparticle gives the level with the atoms held, and our own code corrects that for the cell's size, taking its charge as a point. VASP's energy of the relaxation that follows is added where an electron leaves, and subtracted where one arrives. A level that takes several electrons at once is the mean of its steps. These levels weren't converged in the cell's size or checked against measurements, and a d or f level can depend strongly on the functional from which G₀W₀ starts.", "host's_gap_eV": 8.76, "levels": {"(+3/+2)": {"r²SCAN's_level_as_percent_of_HSE06's_gap": 9, "G₀W₀'s_level_above_its_valence_band_eV": 1.18, "as_percent_of_its_gap": 13, "steps": [{"from_charge": 3, "to_charge": 2, "G₀W₀'s_level_with_the_atoms_held_eV": 2.17, "r²SCAN's_relaxation_energy_eV": 0.93, "change_in_a_larger_supercell_eV": -0.06}]}, "(+2/+1)": {"r²SCAN's_level_as_percent_of_HSE06's_gap": 23, "G₀W₀'s_level_above_its_valence_band_eV": 2.18, "as_percent_of_its_gap": 25, "steps": [{"from_charge": 1, "to_charge": 2, "G₀W₀'s_level_with_the_atoms_held_eV": 1.43, "r²SCAN's_relaxation_energy_eV": 0.84, "change_in_a_larger_supercell_eV": -0.09}]}, "(+1/0)": {"r²SCAN's_level_as_percent_of_HSE06's_gap": 82, "G₀W₀'s_level_above_its_valence_band_eV": 6.7, "as_percent_of_its_gap": 76, "steps": [{"from_charge": 1, "to_charge": 0, "G₀W₀'s_level_with_the_atoms_held_eV": 8.17, "r²SCAN's_relaxation_energy_eV": 1.41, "change_in_a_larger_supercell_eV": -0.06}]}, "(0/−1)": {"r²SCAN's_level_as_percent_of_HSE06's_gap": 92, "G₀W₀'s_level_above_its_valence_band_eV": 7.34, "as_percent_of_its_gap": 84, "steps": [{"from_charge": -1, "to_charge": 0, "G₀W₀'s_level_with_the_atoms_held_eV": 6.3, "r²SCAN's_relaxation_energy_eV": 1.09, "change_in_a_larger_supercell_eV": -0.05}]}}}}, "HSE06": {"method": {"name": "HSE06 supercell at one k-point, with the atoms relaxed from where r²SCAN left them after a search in PBEsol, and corrected for its size, with r²SCAN's changes of energy in a larger supercell of 182 atoms", "program": "Our DFT code, after the semilocal runs in VASP 6.6.1, with our own scripts for the search, the relaxations and the size correction", "known_error": "As it's run here, against 18 measured levels of s and p elements on a site (13 in Si or Ge), this method was 0.08 eV off on average, or 9% of the gap (36% at worst), and mostly too high, where guessing mid-gap is 32% off. That passed our mark. The tests of the method as it's run here weren't blind: the calculation, and our rules for which values count, were refined after results on those cases had been seen, though nothing was fitted to them."}, "values": {"host_band_gap_eV": 7.18, "stable_charges": [3, 2, 1, 0, -1], "transition_levels": [{"charges": "+3/+2", "above_valence_band_eV": 0.78, "below_conduction_band_eV": 6.4}, {"charges": "+2/+1", "above_valence_band_eV": 1.64, "below_conduction_band_eV": 5.55}, {"charges": "+1/0", "above_valence_band_eV": 5.77, "below_conduction_band_eV": 1.41}, {"charges": "0/-1", "above_valence_band_eV": 6.41, "below_conduction_band_eV": 0.77}], "capture_of_a_carrier": {"charge_before": 2, "captures": "electron", "zero_phonon_line_eV": 5.55, "relaxation_energy_eV": 1.06, "mean_phonon_energy_meV": 92, "huang_rhys_factor": 11.5, "classical_barrier_to_nonradiative_capture_eV": 4.76, "emission_peak_if_radiative_eV": 4.49, "emission_width_at_300_K_eV": 0.76}}}, "DD-RSH-CAM": {"method": {"name": "DD-RSH-CAM supercell at one k-point, with the atoms relaxed from where r²SCAN left them after a search in PBEsol, and corrected for its size, with r²SCAN's changes of energy in a larger supercell of 182 atoms", "program": "Our DFT code, after the semilocal runs in VASP 6.6.1, with our own scripts for the search, the relaxations and the size correction", "known_error": "As it's run here, against 16 measured levels of s and p elements on a site (13 in Si or Ge), this method was 0.10 eV off on average, or 10% of the gap (42% at worst), and mostly too high, where guessing mid-gap is 31% off. That passed our mark. It gave no value for 2 more. The tests of the method as it's run here weren't blind: the calculation, and our rules for which values count, were refined after results on those cases had been seen, though nothing was fitted to them."}, "values": {"host_band_gap_eV": 9.23, "stable_charges": [3, 2, 1, 0, -1], "transition_levels": [{"charges": "+3/+2", "above_valence_band_eV": 2.21, "below_conduction_band_eV": 7.03}, {"charges": "+2/+1", "above_valence_band_eV": 3.06, "below_conduction_band_eV": 6.17}, {"charges": "+1/0", "above_valence_band_eV": 7.09, "below_conduction_band_eV": 2.15}, {"charges": "0/-1", "above_valence_band_eV": 7.76, "below_conduction_band_eV": 1.47}], "capture_of_a_carrier": {"charge_before": 2, "captures": "electron", "zero_phonon_line_eV": 6.17, "relaxation_energy_eV": 1.18, "mean_phonon_energy_meV": 93, "huang_rhys_factor": 12.6, "classical_barrier_to_nonradiative_capture_eV": 5.31, "emission_peak_if_radiative_eV": 5.0, "emission_width_at_300_K_eV": 0.8}}}}, "agreement": "The functionals r²SCAN, HSE06 and DD-RSH-CAM agree that this defect can turn positive (a donor level) or negative (an acceptor level), and that it is stable at a charge of +3, +2, +1, 0 and −1. A level counts here however deep it is, and needn't dope the crystal. Of the levels that can be compared, (+3/+2) differs most: r²SCAN, HSE06 and DD-RSH-CAM put it 9%, 11% and 24% of the way up their gaps, and differ by 15% of the gap. These results aren't independent: the hybrids start from r²SCAN's structures and spins, or from each other's, and try no other charge, and r²SCAN takes HSE06's band edges.", "formation_energy_from_the_elements_in_mid_gap": {"about": "The guest comes from its element at 0 K, and any atom that it replaces returns to its own, so no compound limits their chemical potentials. The Fermi level is in the middle of HSE06's gap, and each method has its own lowest charge there. The elements have r²SCAN's structures and magnetic orders in each method, but for weak moments and moves worth under 0.05 eV, and any change that r²SCAN found in a larger supercell is added in each. Unless it's noted otherwise, the r²SCAN and rev-vdW-DF2 values are VASP's, shifted by our DFT code's difference from it on single points in r²SCAN. The HSE06 value comes from the same code and supercells as its levels, with no dispersion forces. The rev-vdW-DF2 value comes from single points in VASP on r²SCAN's structures and spins, at each charge within 0.5 eV of the lowest in r²SCAN. HSE06's and rev-vdW-DF2's formation energies haven't been checked against measurements.", "r²SCAN": {"program": "VASP, shifted towards our DFT code", "charge": 1, "energy_eV": 6.64}, "HSE06": {"program": "our DFT code", "charge": 1, "energy_eV": 6.75, "by_charge_with_fermi_level_at_valence_band_top_eV": {"+3": 0.74, "+2": 1.52, "+1": 3.16, "0": 8.93, "−1": 15.34}}, "rev-vdW-DF2": {"program": "VASP, shifted towards our DFT code", "charge": 1, "energy_eV": 6.48}, "agreement": {"on_the_sign": "they agree", "spread_eV": 0.27, "spread_as_percent_of_the_mean_size": 4}}, "explaining_quantities": {"about": "These are for the first supercell, and the charges that came out stable, except those whose energy is only an estimate. Each functional relaxes from the last one's structure, and stops once it's predicted to gain under 8 meV more (16 in r²SCAN, after its first step), so distances may be a few hundredths of an Å off its own minimum, or still the last one's. One k-point can split bonds that should be equal, by as much as 6% for a soft centre in a narrow gap, and so a splitting of that size doesn't show a real distortion. A guest's move off its site may be false too. Orbitals are Kohn–Sham ones at the supercell's one k-point, which misses the band edges, and count from that functional's own valence-band top with no correction for the cell's charge, so they aren't transition levels. The nearest atoms needn't all be bonded.", "host_band_edges_on_r²SCAN's_structure_with_the_mean_potentials_aligned": {"r²SCAN": {"valence_band_top_eV": 0.0, "conduction_band_bottom_eV": 6.2}, "HSE06": {"valence_band_top_eV": -0.86, "conduction_band_bottom_eV": 6.32}}, "host_static_permittivity_in_r²SCAN_principal_values": [8.0, 8.0, 8.0], "r²SCAN": {"moments_and_shares": "within VASP's atomic spheres", "nearest_atoms_of_the_replaced_atom_Å": {"O": [1.94, 1.94, 1.94, 1.94]}, "by_charge": {"+3": {"nearest_atoms_Å": {"O": [2.0, 2.0, 2.0, 2.0]}, "guest_off_its_site_Å": 0.01, "largest_move_of_a_host_atom_Å": 0.11, "the_cell's_moment_μB": 0, "highest_filled_orbital": {"eV": -0.11, "percent_on_the_guest": 0}, "lowest_empty_orbital": {"eV": 1.1, "percent_on_the_guest": 23}}, "+2": {"no_atom_moved_in_this_functional": true, "nearest_atoms_Å": {"O": [2.08, 2.08, 2.08, 2.08]}, "guest_off_its_site_Å": 0.01, "largest_move_of_a_host_atom_Å": 0.14, "the_cell's_moment_μB": 1, "moment_on_the_guest_μB": 0.09, "highest_filled_orbital": {"eV": 0.79, "percent_on_the_guest": 20}, "lowest_empty_orbital": {"eV": 1.59, "percent_on_the_guest": 21}}, "+1": {"no_atom_moved_in_this_functional": true, "nearest_atoms_Å": {"O": [2.13, 2.13, 2.13, 2.13]}, "guest_off_its_site_Å": 0.01, "largest_move_of_a_host_atom_Å": 0.2, "the_cell's_moment_μB": 0, "highest_filled_orbital": {"eV": 1.46, "percent_on_the_guest": 19}, "lowest_empty_orbital": {"eV": 6.1, "percent_on_the_guest": 57}}, "0": {"nearest_atoms_Å": {"O": [2.13, 2.13, 2.15, 2.46]}, "guest_off_its_site_Å": 0.32, "largest_move_of_a_host_atom_Å": 0.29, "the_cell's_moment_μB": 1, "moment_on_the_guest_μB": 0.52, "highest_filled_orbital": {"eV": 4.67, "percent_on_the_guest": 62}, "lowest_empty_orbital": {"eV": 6.01, "percent_on_the_guest": 62}}, "-1": {"nearest_atoms_Å": {"O": [2.16, 2.16, 2.17, 2.66]}, "guest_off_its_site_Å": 0.43, "largest_move_of_a_host_atom_Å": 0.33, "the_cell's_moment_μB": 0, "highest_filled_orbital": {"eV": 5.32, "percent_on_the_guest": 65}, "lowest_empty_orbital": {"eV": 6.99, "percent_on_the_guest": 27}}}}, "HSE06": {"moments_and_shares": "Hirshfeld's and Voronoi's, in our DFT code", "nearest_atoms_of_the_replaced_atom_Å": {"O": [1.94, 1.94, 1.94, 1.94]}, "by_charge": {"+3": {"nearest_atoms_Å": {"O": [1.96, 1.97, 1.97, 1.97]}, "guest_off_its_site_Å": 0.01, "largest_move_of_a_host_atom_Å": 0.12, "the_cell's_moment_μB": 0, "highest_filled_orbital": {"eV": -0.11, "percent_on_the_guest": 0}, "lowest_empty_orbital": {"eV": 2.6, "percent_on_the_guest": 27}}, "+2": {"nearest_atoms_Å": {"O": [2.05, 2.05, 2.05, 2.05]}, "guest_off_its_site_Å": 0.01, "largest_move_of_a_host_atom_Å": 0.11, "the_cell's_moment_μB": 1, "moment_on_the_guest_μB": 0.2, "highest_filled_orbital": {"eV": 1.3, "percent_on_the_guest": 24}, "lowest_empty_orbital": {"eV": 2.98, "percent_on_the_guest": 25}}, "+1": {"nearest_atoms_Å": {"O": [2.12, 2.12, 2.12, 2.12]}, "guest_off_its_site_Å": 0.0, "largest_move_of_a_host_atom_Å": 0.18, "the_cell's_moment_μB": 0, "highest_filled_orbital": {"eV": 1.83, "percent_on_the_guest": 22}, "lowest_empty_orbital": {"eV": 7.23, "percent_on_the_guest": 35}}, "0": {"nearest_atoms_Å": {"O": [2.12, 2.12, 2.13, 2.44]}, "guest_off_its_site_Å": 0.32, "largest_move_of_a_host_atom_Å": 0.27, "the_cell's_moment_μB": 1, "moment_on_the_guest_μB": 0.51, "highest_filled_orbital": {"eV": 5.06, "percent_on_the_guest": 44}, "lowest_empty_orbital": {"eV": 7.01, "percent_on_the_guest": 41}}, "-1": {"nearest_atoms_Å": {"O": [2.14, 2.14, 2.15, 2.66]}, "guest_off_its_site_Å": 0.45, "largest_move_of_a_host_atom_Å": 0.32, "the_cell's_moment_μB": 0, "highest_filled_orbital": {"eV": 5.68, "percent_on_the_guest": 44}, "lowest_empty_orbital": {"eV": 8.03, "percent_on_the_guest": 9}}}}, "DD-RSH-CAM": {"moments_and_shares": "Hirshfeld's and Voronoi's, in our DFT code", "nearest_atoms_of_the_replaced_atom_Å": {"O": [1.95, 1.95, 1.95, 1.95]}, "by_charge": {"+3": {"nearest_atoms_Å": {"O": [1.94, 1.94, 1.95, 1.94]}, "guest_off_its_site_Å": 0.01, "largest_move_of_a_host_atom_Å": 0.11, "the_cell's_moment_μB": 0, "highest_filled_orbital": {"eV": -0.13, "percent_on_the_guest": 0}, "lowest_empty_orbital": {"eV": 5.06, "percent_on_the_guest": 30}}, "+2": {"nearest_atoms_Å": {"O": [2.04, 2.04, 2.04, 2.04]}, "guest_off_its_site_Å": 0.01, "largest_move_of_a_host_atom_Å": 0.09, "the_cell's_moment_μB": 1, "moment_on_the_guest_μB": 0.19, "highest_filled_orbital": {"eV": 1.7, "percent_on_the_guest": 28}, "lowest_empty_orbital": {"eV": 5.43, "percent_on_the_guest": 27}}, "+1": {"nearest_atoms_Å": {"O": [2.12, 2.12, 2.12, 2.12]}, "guest_off_its_site_Å": 0.0, "largest_move_of_a_host_atom_Å": 0.18, "the_cell's_moment_μB": 0, "highest_filled_orbital": {"eV": 2.24, "percent_on_the_guest": 24}, "lowest_empty_orbital": {"eV": 9.34, "percent_on_the_guest": 35}}, "0": {"nearest_atoms_Å": {"O": [2.12, 2.12, 2.13, 2.47]}, "guest_off_its_site_Å": 0.32, "largest_move_of_a_host_atom_Å": 0.27, "the_cell's_moment_μB": 1, "moment_on_the_guest_μB": 0.53, "highest_filled_orbital": {"eV": 5.54, "percent_on_the_guest": 46}, "lowest_empty_orbital": {"eV": 9.13, "percent_on_the_guest": 41}}, "-1": {"nearest_atoms_Å": {"O": [2.15, 2.15, 2.16, 2.7]}, "guest_off_its_site_Å": 0.46, "largest_move_of_a_host_atom_Å": 0.31, "the_cell's_moment_μB": 0, "highest_filled_orbital": {"eV": 6.2, "percent_on_the_guest": 46}, "lowest_empty_orbital": {"eV": 10.13, "percent_on_the_guest": 10}}}}}, "structure": {"host": {"relaxed_in": "r²SCAN", "relaxed_by": "our DFT code", "origin_choice": 2, "cell": {"a": 8.085}, "sites": [["Mg", "8a", 0.125, 0.125, 0.125], ["Al", "16d", 0.5, 0.5, 0.5], ["O", "32e", 0.2636, 0.2636, 0.2636]], "starting_structure": "a measured one from the Crystallography Open Database"}, "defect_in_r²SCAN": {"supercell_vectors_Å": [[-8.085, -4.042, 4.042], [-4.042, 4.042, 8.085], [-4.042, 8.085, -4.042]], "the_16_nearest_atoms_from_the_guest_by_charge_Å": {"+3": [["O", 1.15, -1.17, -1.14], ["O", -1.14, -1.17, 1.15], ["O", -1.16, 1.14, -1.16], ["O", 1.16, 1.14, 1.16], ["O", 0.89, 3.1, -0.89], ["O", -0.89, 3.1, 0.89], ["O", 0.89, 0.87, -3.11], ["O", -3.11, 0.87, 0.89], ["O", -3.12, -0.91, -0.89], ["O", -0.89, -0.91, -3.12], ["O", 3.13, -0.89, 0.89], ["O", -0.89, 0.88, 3.13], ["O", 3.13, 0.88, -0.89], ["O", 0.89, -0.89, 3.13], ["O", -0.89, -3.15, -0.89], ["O", 0.89, -3.15, 0.9]], "+2": [["O", 1.2, 1.19, 1.2], ["O", 1.19, -1.2, -1.2], ["O", -1.2, -1.2, 1.19], ["O", -1.2, 1.19, -1.2], ["O", 0.89, 3.11, -0.89], ["O", -0.89, 3.11, 0.89], ["O", 3.12, 0.88, -0.89], ["O", -0.89, 0.88, 3.12], ["O", 0.89, 0.88, -3.13], ["O", 0.89, -3.12, 0.89], ["O", -3.13, 0.88, 0.89], ["O", 0.89, -0.9, 3.12], ["O", 3.12, -0.9, 0.89], ["O", -0.89, -3.13, -0.89], ["O", -3.13, -0.9, -0.89], ["O", -0.89, -0.9, -3.13]], "+1": [["O", 1.23, -1.22, -1.25], ["O", -1.23, 1.23, -1.23], ["O", 1.23, 1.24, 1.23], ["O", -1.25, -1.22, 1.23], ["O", 0.88, -3.11, 0.88], ["O", -0.89, 0.89, 3.11], ["O", -0.89, -3.11, -0.89], ["O", 3.12, 0.89, -0.89], ["O", 0.89, -0.89, 3.12], ["O", 3.12, -0.89, 0.89], ["O", -0.89, 3.14, 0.89], ["O", 0.89, 3.14, -0.9], ["O", -3.14, -0.89, -0.89], ["O", -3.14, 0.9, 0.89], ["O", -0.89, -0.89, -3.14], ["O", 0.89, 0.9, -3.14]], "0": [["O", 1.09, -1.05, -1.5], ["O", -1.5, -1.05, 1.09], ["O", 1.07, 1.54, 1.07], ["O", -1.4, 1.46, -1.4], ["Mg", 1.81, -1.78, 1.81], ["O", 0.71, -2.96, 0.71], ["O", 0.72, -0.69, 3.0], ["O", 3.0, -0.69, 0.72], ["O", -1.06, -2.9, -1.06], ["Al", 0.87, -2.9, -1.23], ["Al", -1.23, -2.9, 0.87], ["Al", 2.93, -0.84, -1.23], ["Al", -1.23, -0.84, 2.93], ["Al", 2.92, 1.26, 0.87], ["Al", 0.87, 1.26, 2.92], ["O", -1.05, 1.08, 2.93]], "-1": [["O", 1.05, -1.02, -1.59], ["O", -1.59, -1.01, 1.05], ["O", 1.0, 1.64, 1.01], ["O", -1.51, 1.58, -1.51], ["Mg", 1.68, -1.66, 1.69], ["O", 0.64, -2.96, 0.64], ["O", 3.0, -0.64, 0.66], ["O", 0.66, -0.64, 3.01], ["Al", -1.29, -2.84, 0.82], ["Al", 0.82, -2.84, -1.29], ["Al", 2.84, 1.31, 0.81], ["Al", 0.8, 1.31, 2.84], ["Al", 2.87, -0.79, -1.28], ["Al", -1.28, -0.79, 2.87], ["O", -1.12, -2.84, -1.12], ["O", 2.87, 1.14, -1.11]]}}}, "notes": {"on all the methods": ["Charges from +3 to −1 were calculated, in a supercell of 84 atoms whose images lie 9.9 Å apart. There, at one mean-value k-point, away from Γ, VASP relaxed 65 defect structures with PBEsol, and then, with r²SCAN, the best at each charge that the defect held. A relaxation stops, often at its first step in the second functional, once it is predicted to gain under 4 meV more in the first or 8 meV in the second (16 after its first step), and that gain is counted. One that runs out of steps may have up to 50 meV left. The size correction (after Kumagai and Oba) uses a static permittivity of 8.0. Of the structures in PBEsol, 44 began from random distortions, at charges of +3, +2, +1, 0 and −1, and two of these came to no usable end. Where PBEsol left other forms near the best there, the lowest few were relaxed in r²SCAN too. Last, five in PBEsol began from the best structure of a nearby charge. That stage found no clearly lower state that is counted.", "Spin–orbit coupling is left out, and could move a level in the 6p shell of Bi by half an eV or more, though hardly one in its 6s shell.", "Only the nearest neighbours are listed, so longer bonds may be left out.", "Every value leaves out spin–orbit coupling, which in r²SCAN hardly changes the host's gap.", "The host was relaxed with its symmetry kept. On a coarser k-mesh that both codes took, VASP's gap with the supercell's PAW files differs from our DFT code's in HSE06 by −0.018 eV (−0.3%), and in DD-RSH-CAM by −0.079 eV (−0.9%). The conduction-band bottom is set by our DFT code's gap, so depths below it from VASP's cells would change by as much against VASP's own.", "DD-RSH-CAM's share of exact exchange comes from the electronic permittivity in r²SCAN, and wasn't made self-consistent. Fitted to the screening in the random-phase approximation on r²SCAN's bands, its inverse range is 1.50 Å⁻¹.", "The search can still miss a lower structure. In 91 settled defects of a random sample, twelve further random starting structures at each charge that they held lowered the least energy at some Fermi level by over 0.1 eV in 11, in r²SCAN's first supercell. The median of those falls was 0.4 eV (17% of the gap), and the largest 1.9 eV. Counting unstable charges too, 27 of 424 states fell by over 0.1 eV. This record's values include no such further random structures.", "To scale any error here, 0.1 eV is 1.4% of this crystal's gap in HSE06. The tests and other runs of ours that the methods' notes cite mostly used earlier builds of the programs."], "on r²SCAN": ["Aligned by the mean electrostatic potential, HSE06's valence-band top lies 0.86 eV below r²SCAN's, and its conduction-band bottom 0.11 eV above r²SCAN's, whose gap is 6.20 eV with the supercell's settings. Unless it is said below, a deep level stays put while those edges move, so its depth changes by that edge's shift.", "With r²SCAN, VASP also relaxed the states that are stable or nearly so in a larger supercell, of 182 atoms whose images lie 12.8 Å apart, and corrected them likewise. That changed their energies by +0.13 eV at +3, +0.06 eV at +2, −0.03 eV at +1, −0.09 eV at 0 and −0.14 eV at −1. The results include those changes, while the structures and the relaxation that follows a capture are the first cell's. Any other charge takes the change of the nearest one that was repeated. Counting from the valence-band top, the first cell alone gave (+3/+2) at 0.74 eV; (+2/+1) at 1.74 eV; (+1/0) at 5.96 eV; (0/−1) at 6.69 eV.", "At a charge of +3, it has 4 O at 2.00 Å, where Mg had 4 O at 1.94 Å. At a charge of +2, with one unpaired electron and 84% of the atoms' spin on four O and one Bi, it has 4 O at 2.08 Å, where Mg had 4 O at 1.94 Å. At a charge of +1, it has 4 O at 2.13 Å, where Mg had 4 O at 1.94 Å. At a charge of 0, with one unpaired electron and 66% of the atoms' spin on one Bi, it has 4 O at 2.13 to 2.46 Å, where Mg had 4 O at 1.94 Å, and lies 0.3 Å off the site. At a charge of −1, it has 3 O at 2.16 Å, where Mg had 4 O at 1.94 Å (of which 1 O is now 2.66 Å away), and lies 0.4 Å off the site.", "At a charge of +2 the defect can capture an electron from the conduction-band bottom, which frees 5.53 eV. The atoms then move, by 0.9 amu^½ Å in mass-weighted distance, and give 0.88 eV to phonons, so the emission peaks at 4.64 eV. Of that relaxation, 0.43 eV is the correction for the cell's size, mostly for the ions' polarisation beyond it. The motion and its forces are only those within the cell. By the forces that set off that motion, the phonons' mean energy is 91 meV, and so the Huang–Rhys factor is 9.7. That makes the band 0.67 eV wide at half its height in the cold, and 0.69 eV at 300 K. The two states' parabolas cross 6.1 eV up, which is the classical barrier to capture without light. Any error in HSE06's gap passes into these energies. Stiff modes rule the phonons' mean energy, so the Huang–Rhys factor is a lower bound. In our tests of an earlier version of this method in GaN, emission peaks were 0.15 to 0.9 eV too low, or 4 to 26% of its gap.", "O₂ is taken as no richer than at 1000 K and 1 bar, and all else is at 0 K. With the Fermi level less than 1.28 eV above the valence-band top its energy is below zero, so it would form until it had pushed the Fermi level back.", "The size correction reaches 2.9 eV in the first supercell, so the energy at a charge of +3 is less sure. The level (+3/+2) lies inside r²SCAN's own valence band, and would leave the gap if it moved with that edge to HSE06's. By this method, the last hole at a charge of +3 is bound hardly more deeply, if at all, than one that traps itself in the perfect crystal, which gains 0.67 eV with its self-interaction avoided. So it may belong or pass to the host, and that charge may not be stable. HSE06 often makes so wide a gap too narrow, by a few tenths of an eV or, in the widest, by over 2 eV, so levels may lie further from one edge or both than is given, and one just inside the true gap may be missed. The edges' error also passes into the formation energies of charged states, and of those with a shallow or localised carrier.", "The chemical potentials rest on energies at 0 K in r²SCAN, by our DFT code, of the elements, the host and any competing phases, each relaxed within its symmetry and searched for lower magnetic states in small cells. Those phases were picked from lists of known and predicted crystals by earlier calculations and learned potentials' estimates, so one may have been missed. Unmeasured cells that seem to be only the host with a little of the guest weren't counted."], "on HSE06": ["Our DFT code then relaxed the perfect cell and five of the defect's structures in HSE06, on the same lattice. The perfect cell's atoms hardly moved. The valence-band top and the gap of 7.18 eV are HSE06's by our DFT code for the crystal's own cell, whose atoms were relaxed likewise, but on a k-mesh and with its symmetry kept. That hardly changed the gap.", "At each structure's end our DFT code searched for a lower electronic state, with the net spin free. The atoms were held in that search, so it can miss a state that is lower only once they have moved. For the states that count it found none more than 0.03 eV lower.", "With r²SCAN, VASP also relaxed the states that are stable or nearly so in a larger supercell, of 182 atoms whose images lie 12.8 Å apart, and corrected them likewise. That changed their energies by +0.13 eV at +3, +0.06 eV at +2, −0.03 eV at +1, −0.09 eV at 0 and −0.14 eV at −1. HSE06 wasn't run in that cell, and its energies at those charges are given the same changes. Any other charge takes the change of the nearest one that was repeated.", "As the Fermi level rises through the gap, the defect's charge goes from +3 to +2, then +1, then 0, then −1. (+3/+2) lies 0.78 eV above the valence-band top and 6.40 eV below the conduction-band bottom. (+2/+1) lies 1.64 eV above the valence-band top and 5.55 eV below the conduction-band bottom. (+1/0) lies 5.77 eV above the valence-band top and 1.41 eV below the conduction-band bottom. (0/−1) lies 6.41 eV above the valence-band top and 0.77 eV below the conduction-band bottom.", "Counting from the valence-band top, the study from r²SCAN's energies, in the same gap, has (+3/+2) at 0.68 eV; (+2/+1) at 1.65 eV; (+1/0) at 5.89 eV; (0/−1) at 6.63 eV.", "At a charge of +3, it has 4 O at 1.97 Å, where Mg had 4 O at 1.94 Å. At a charge of +2, with one unpaired electron and 86% of the atoms' spin on one Bi and four O, it has 4 O at 2.05 Å, where Mg had 4 O at 1.94 Å. At a charge of +1, it has 4 O at 2.12 Å, where Mg had 4 O at 1.94 Å. At a charge of 0, with one unpaired electron and 52% of the atoms' spin on one Bi, it has 4 O at 2.12 to 2.44 Å, where Mg had 4 O at 1.94 Å, and lies 0.3 Å off the site. At a charge of −1, it has 3 O at 2.15 Å, where Mg had 4 O at 1.94 Å (of which 1 O is now 2.66 Å away), and lies 0.4 Å off the site.", "The defect's own relaxation in HSE06 gained 0.08 eV at +3, 0.05 eV at +2, 0.01 eV at +1, 0.01 eV at 0 and 0.01 eV at −1.", "At a charge of +2 the defect can capture an electron from the conduction-band bottom, which frees 5.55 eV. The atoms then move, by 1.0 amu^½ Å in mass-weighted distance, and give 1.06 eV to phonons, so the emission peaks at 4.49 eV. Of that relaxation, 0.42 eV is the correction for the cell's size, mostly for the ions' polarisation beyond it. The motion and its forces are only those within the cell. By the forces that set off that motion, the phonons' mean energy is 92 meV, and so the Huang–Rhys factor is 11. That makes the band 0.74 eV wide at half its height in the cold, and 0.76 eV at 300 K. The two states' parabolas cross 4.8 eV up, which is the classical barrier to capture without light. Any error in HSE06's gap passes into these energies. Stiff modes rule the phonons' mean energy, so the Huang–Rhys factor is a lower bound. This hybrid's light, as it's calculated here, wasn't checked against measurement.", "In the study in r²SCAN, the last hole at a charge of +3 is bound hardly more deeply, if at all, than one that traps itself in the perfect crystal, which gains 0.67 eV with its self-interaction avoided. So it may belong or pass to the host, and that charge may not be stable. HSE06 often makes so wide a gap too narrow, by a few tenths of an eV or, in the widest, by over 2 eV, so levels may lie further from one edge or both than is given, and one just inside the true gap may be missed."], "on DD-RSH-CAM": ["Our DFT code then relaxed the perfect cell and five of the defect's structures in DD-RSH-CAM, on the same lattice. The perfect cell's atoms moved by up to 0.01 Å, which gained 0.05 eV, and the defect's structures were given the same moves beforehand. The valence-band top and the gap of 9.24 eV are DD-RSH-CAM's by our DFT code for the crystal's own cell, whose atoms were relaxed likewise, but on a k-mesh and with its symmetry kept. That narrowed the gap by 0.02 eV. DD-RSH-CAM's share of exact exchange falls from 100% at short range to 34% at long range, which is the inverse of the crystal's electronic permittivity, and is half way between at 0.3 Å.", "At each structure's end our DFT code searched for a lower electronic state, with the net spin free. The atoms were held in that search, so it can miss a state that is lower only once they have moved. For the states that count it found none more than 0.03 eV lower.", "With r²SCAN, VASP also relaxed the states that are stable or nearly so in a larger supercell, of 182 atoms whose images lie 12.8 Å apart, and corrected them likewise. That changed their energies by +0.13 eV at +3, +0.06 eV at +2, −0.03 eV at +1, −0.09 eV at 0 and −0.14 eV at −1. DD-RSH-CAM wasn't run in that cell, and its energies at those charges are given the same changes. Any other charge takes the change of the nearest one that was repeated.", "As the Fermi level rises through the gap, the defect's charge goes from +3 to +2, then +1, then 0, then −1. (+3/+2) lies 2.21 eV above the valence-band top and 7.03 eV below the conduction-band bottom. (+2/+1) lies 3.06 eV above the valence-band top and 6.17 eV below the conduction-band bottom. (+1/0) lies 7.09 eV above the valence-band top and 2.15 eV below the conduction-band bottom. (0/−1) lies 7.76 eV above the valence-band top and 1.47 eV below the conduction-band bottom.", "Counting from the valence-band top, the study from r²SCAN's energies, in HSE06's gap of 7.2 eV, has (+3/+2) at 0.68 eV; (+2/+1) at 1.65 eV; (+1/0) at 5.89 eV; (0/−1) at 6.63 eV. That puts (+3/+2) 6.50 eV, (+2/+1) 5.53 eV, (+1/0) 1.29 eV and (0/−1) 0.55 eV below HSE06's conduction-band bottom.", "At a charge of +3, it has 4 O at 1.94 Å, where Mg had 4 O at 1.95 Å. At a charge of +2, with one unpaired electron and 90% of the atoms' spin on one Bi and four O, it has 4 O at 2.04 Å, where Mg had 4 O at 1.95 Å. At a charge of +1, it has 4 O at 2.12 Å, where Mg had 4 O at 1.95 Å. At a charge of 0, with one unpaired electron and 53% of the atoms' spin on one Bi, it has 4 O at 2.12 to 2.47 Å, where Mg had 4 O at 1.95 Å, and lies 0.3 Å off the site. At a charge of −1, it has 3 O at 2.15 Å, where Mg had 4 O at 1.95 Å (of which 1 O is now 2.70 Å away), and lies 0.5 Å off the site.", "The defect's own relaxation in DD-RSH-CAM gained 0.24 eV at +3, 0.12 eV at +2, 0.03 eV at +1, 0.03 eV at 0 and 0.02 eV at −1.", "At a charge of +2 the defect can capture an electron from the conduction-band bottom, which frees 6.17 eV. The atoms then move, by 1.1 amu^½ Å in mass-weighted distance, and give 1.18 eV to phonons, so the emission peaks at 5.00 eV. Of that relaxation, 0.43 eV is the correction for the cell's size, mostly for the ions' polarisation beyond it. The motion and its forces are only those within the cell. By the forces that set off that motion, the phonons' mean energy is 93 meV, and so the Huang–Rhys factor is 13. That makes the band 0.78 eV wide at half its height in the cold, and 0.80 eV at 300 K. The two states' parabolas cross 5.3 eV up, which is the classical barrier to capture without light. Any error in DD-RSH-CAM's gap passes into these energies. Stiff modes rule the phonons' mean energy, so the Huang–Rhys factor is a lower bound. This hybrid's light, as it's calculated here, wasn't checked against measurement.", "In the study in r²SCAN, the last hole at a charge of +3 is bound hardly more deeply, if at all, than one that traps itself in the perfect crystal, which gains 0.67 eV with its self-interaction avoided. So it may belong or pass to the host, and that charge may not be stable. In our tests on oxides of Zn, Cd or main-group metals, DD-RSH-CAM's gap was usually wider than the measured one, in nine of them by 0.7 eV on average. So this gap may be too wide, and levels may lie nearer one edge or both than is given."]}, "run_times": ["HSE06 single point, with a search for lower states, in our DFT code, 2 runs (84 atoms): 163 to 239 s each on 8 vCPUs (AMD EPYC, Intel Xeon).", "HSE06 relaxation, with a search for lower states, in our DFT code, 6 runs (84 atoms): 75 to 1,892 s each on 8 vCPUs (AMD EPYC, Intel Xeon).", "HSE06 band edges of the host in our DFT code (14 atoms): 12 s on 16 vCPUs (AMD EPYC).", "HSE06 relaxation of the host's own cell in our DFT code (14 atoms): 20 s on 8 vCPUs (AMD EPYC).", "HSE06 band edges of the host in our DFT code (14 atoms): 80 s on 8 vCPUs (Intel Xeon).", "DD-RSH-CAM single point, with a search for lower states, in our DFT code, 2 runs (84 atoms): 164 to 335 s each on 8 vCPUs (AMD EPYC).", "DD-RSH-CAM relaxation, with a search for lower states, in our DFT code, 6 runs (84 atoms): 305 to 3,581 s each on 8 vCPUs (AMD EPYC, Intel Xeon).", "DD-RSH-CAM band edges of the host in our DFT code (14 atoms): 18 s on 16 vCPUs (AMD EPYC).", "DD-RSH-CAM relaxation of the host's own cell in our DFT code (14 atoms): 108 s on 8 vCPUs (Intel Xeon).", "DD-RSH-CAM band edges of the host in our DFT code (14 atoms): 52 s on 8 vCPUs (AMD EPYC).", "HSE06 single point of a reference in our DFT code, 2 runs (2 atoms): 24 to 30 s each on 8 vCPUs (AMD EPYC).", "r²SCAN single point, with a search for lower states, in our DFT code, 6 runs (84 atoms): 34 to 134 s each on 8 vCPUs (AMD EPYC, Intel Xeon).", "r²SCAN single point of a reference in our DFT code, 2 runs (2 atoms): 4 to 5 s each on 8 vCPUs (AMD EPYC).", "G₀W₀ of the host in our DFT code (14 atoms): 7 s on 16 vCPUs (AMD EPYC).", "G₀W₀ of a doped supercell in our DFT code, 3 runs (84 atoms): 79 to 232 s each on 16 vCPUs (AMD EPYC, Intel Xeon)."]}